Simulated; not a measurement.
{"formula": "BaSnO3", "space_group": "Pm-3m", "property": "phonon spectrum", "method": {"name": "harmonic phonons by finite displacements in r²SCAN", "program": "The DFT code for the forces and phonopy 4.13 for the interpolation, with our own scripts for the force constants and sums", "known_error": "In our tests of r²SCAN on insulators without moments, the highest optical frequency at Γ, without any longitudinal shift, was typically 1.3% from the measured one (91 crystals) and the entropy at 298 K 1.2% (62), with nine in ten within about 6 and 4%, but one soft polar mode was 30% too low."}, "notes": ["The force constants are from frozen waves at 10 distinct wavevectors, on a superlattice that is at least 16 Å across.", "The LO–TO splitting is from Born charges and ε∞ found by perturbation theory with r²SCAN.", "The optical frequencies at Γ are without the shift of the longitudinal modes.", "The sums over the modes are given whether or not the crystal survives to each temperature, and leave out anharmonicity and thermal expansion.", "An instability between the calculated wavevectors could be missed, as could a weak one to a uniform strain.", "The Debye temperature is that of a Debye spectrum with the same mean frequency, and can lie far from the usual one, which rests on the sound waves.", "The dispersion's lines are in the reciprocal axes of the conventional cell, and run from Γ up to the wave that doubles the primitive cell. A point with * is interpolated, which is least sure for the lowest branches, and can make a real mode imaginary. At ζ = 0 the longitudinal modes have their shift for that direction.", "The values leave out spin–orbit coupling.", "The remaining notes are on the crystal's structure and ground state.", "The gap of an oxide of Zn, Cd, In or tetravalent Sn in r²SCAN is often half the real one."], "structure": {"cell": {"a": 4.131}, "sites": [["Ba", "1a", 0, 0, 0], ["Sn", "1b", 0.5, 0.5, 0.5], ["O", "3c", 0, 0.5, 0.5]], "relaxed_in": "r²SCAN", "starting_structure": "a calculated one from the Open Quantum Materials Database"}, "values": {"has_imaginary_modes": false, "highest_frequency_cm-1": 754, "optical_frequencies_at_gamma_cm-1": [132, 132, 132, 230, 230, 230, 247, 247, 247, 615, 615, 615], "highest_longitudinal_frequency_at_gamma_cm-1": 710, "frequencies_at_zone_boundary_cm-1": {"R": [76, 76, 76, 117, 117, 117, 271, 271, 271, 345, 345, 345, 468, 468, 754], "M": [93, 104, 104, 116, 159, 223, 223, 273, 273, 318, 318, 397, 471, 621, 732], "X": [96, 96, 129, 129, 144, 221, 255, 255, 257, 257, 264, 417, 618, 618, 687]}, "dispersion_cm-1": {"(ζ, 0, 0)": {"ζ = 0": [0, 0, 0, 132, 132, 148, 230, 230, 230, 247, 247, 390, 615, 615, 710], "ζ = 1/8*": [37, 37, 62, 132, 132, 159, 234, 234, 236, 249, 249, 394, 616, 616, 708], "ζ = 1/4": [68, 68, 108, 132, 132, 185, 242, 242, 248, 253, 253, 403, 617, 617, 700], "ζ = 3/8*": [88, 88, 130, 130, 135, 211, 251, 251, 256, 256, 259, 413, 618, 618, 691], "ζ = 1/2": [96, 96, 129, 129, 144, 221, 255, 255, 257, 257, 264, 417, 618, 618, 687]}, "(ζ, ζ, 0)": {"ζ = 0": [0, 0, 0, 132, 132, 148, 230, 230, 230, 247, 247, 390, 615, 615, 710], "ζ = 1/8*": [49, 52, 85, 132, 145, 152, 224, 237, 250, 250, 254, 397, 602, 616, 715], "ζ = 1/4": [83, 85, 119, 139, 164, 183, 207, 253, 259, 278, 284, 404, 561, 618, 722], "ζ = 3/8*": [94, 99, 111, 143, 153, 213, 217, 268, 269, 306, 308, 401, 504, 621, 729], "ζ = 1/2": [93, 104, 104, 116, 159, 223, 223, 273, 273, 318, 318, 397, 471, 621, 732]}, "(ζ, ζ, ζ)": {"ζ = 0": [0, 0, 0, 132, 132, 148, 230, 230, 230, 247, 247, 390, 615, 615, 710], "ζ = 1/8*": [59, 59, 101, 145, 145, 147, 216, 242, 242, 264, 264, 399, 602, 602, 723], "ζ = 1/4": [95, 95, 108, 162, 162, 176, 207, 247, 247, 308, 308, 395, 561, 561, 740], "ζ = 3/8*": [108, 112, 112, 116, 131, 131, 256, 262, 262, 337, 337, 365, 502, 502, 751], "ζ = 1/2": [76, 76, 76, 117, 117, 117, 271, 271, 271, 345, 345, 345, 468, 468, 754]}}, "density_of_states": {"bin_width_cm-1": 40, "percent_of_modes": [0, 2, 18, 10, 9, 7, 17, 7, 3, 3, 3, 1, 2, 2, 3, 5, 0, 2, 5]}, "mean_frequency_cm-1": 291, "mean_frequency_by_element_cm-1": {"Ba": 111, "Sn": 219, "O": 376}, "debye_temperature_of_the_mean_frequency_K": 559, "widest_gap_cm-1": 66, "branch_groups": [{"branches": 12, "range_cm-1": [0, 417], "kinetic_energy_percent": {"O": 51, "Ba": 25, "Sn": 24}}, {"branches": 2, "range_cm-1": [468, 621], "kinetic_energy_percent": {"O": 97}}, {"branches": 1, "range_cm-1": [687, 754], "kinetic_energy_percent": {"O": 97}}], "zero_point_energy_meV_per_atom": 54.2, "vibrational_free_energy_meV_per_atom": {"50 K": 54, "100 K": 52, "200 K": 40, "298 K": 19, "600 K": -83, "1000 K": -275}, "vibrational_entropy_J_per_K_mol_atoms": {"50 K": 1.6, "100 K": 6.6, "200 K": 16.4, "298 K": 24.0, "600 K": 39.7, "1000 K": 52.0}, "isochoric_heat_capacity_J_per_K_mol_atoms": {"50 K": 4.1, "100 K": 10.6, "200 K": 17.5, "298 K": 20.6, "600 K": 23.6, "1000 K": 24.4}, "isochoric_specific_heat_at_298_K_J_per_g_K": 0.339, "mean_on_site_force_constant_N_per_m": {"Ba": 113, "Sn": 406, "O": 167}, "rms_displacement_along_one_axis_at_298_K_Å": {"Ba": 0.073, "Sn": 0.05, "O": 0.09}, "rms_displacement_along_one_axis_at_0_K_Å": {"Ba": 0.035, "Sn": 0.028, "O": 0.061}}, "measured": ["Measured: Debye temperature 497 K (cubic, single crystal, calorimetric).", "Measured: Debye temperature 522 K (cubic, ceramic, from elastic constants, about 95% dense, ultrasonic pulse-echo).", "Measured: Debye temperature 497 K (cubic, single crystal, calorimetric, undoped, flux-grown, specific heat).", "Measured: highest zone-centre phonon 723 cm⁻¹ (cubic perovskite, single crystal, LO3 mode, flux-grown, far-IR spectroscopy)."], "ground_state": {"method": "r²SCAN", "program": "dft", "energy_above_hull_meV_per_atom": 0, "magnetic_order": "none"}, "notes_on_the_results": {"notes": ["The zone's boundary is listed only where a wave doubles the cell. The softest mode there has 100% of its kinetic energy on O. O moves furthest.", "The remaining notes are on the crystal's structure and ground state.", "The crystal's relaxation began in space group Pnma with 20 atoms in the primitive cell, and ended within 0.03 Å of the higher symmetry of space group Pm-3m."]}, "run_times": {"this_property": ["r²SCAN single point, 5 runs (5 atoms, 8×8×8 k-mesh): 11 to 16 s each on 4 vCPUs (AMD EPYC), summing to 73 s.", "r²SCAN single point, 20 runs: from 9 s (10 atoms, 256 k-points) to 25 s (20 atoms, 128 k-points) on 16 vCPUs (AMD EPYC), summing to 5.5 min.", "r²SCAN DFPT permittivity and Born charges with their ground state (5 atoms, 256 k-points, further k-points of its own for the field's response): 16 s on 4 vCPUs (AMD EPYC).", "phonopy, phonon spectrum and thermal properties from given force constants (5 atoms): 1 s on 4 vCPUs (Intel Xeon).", "phonopy, phonon density of states from given force constants (5 atoms): 2 s on 4 vCPUs (Intel Xeon).", "phonopy, phonon dispersion from given force constants (5 atoms): 2 s on 4 vCPUs (Intel Xeon).", "Together these used 95 vCPU-minutes."]}}